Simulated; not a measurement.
{"formula": "LiSr2PaS5", "space_group": "Cmc2_1", "property": "relaxed structure and formation energy", "method": {"name": "r²SCAN+rVV10", "program": "dft", "known_error": "On compounds of Pa to Cm in our tests, with or without rVV10, it missed over 50 measured formation enthalpies by 0.07 to 0.08 eV per atom and 147 volumes by 2.2% on average. Its competing phases and elements may have used any of our builds. Put on one zero, their energies agreed within 0.13 meV per atom in nine of ten, but about one magnetic run in fifty ended in another state."}, "notes": ["The values with spin–orbit coupling rest on a further run, with no atom moved. All the others leave it out. With Pa to Cm we haven't tested the coupling's effect on the formation energy against measurement, and it can differ much between functionals and between programs.", "The hull is built from a list of measured and predicted phases of these elements, in the same method. Most of those were relaxed by a learned potential and then loosely by DFT, which in a few left the potential's cell as it was.", "In our tests the cohesive energies of Th to Cm missed by up to 1 eV per atom.", "A label such as Sr1 counts that element's sites, in the structure's order.", "Our list of phases has no other structure of this formula, so none was compared.", "Few compounds of Pa have been made, so a missing competing phase is likelier than usual.", "Protactinium has no stable isotope, so this crystal is radioactive.", "The gap in r²SCAN+rVV10 is typically 20 to 30% too narrow, by our tests.", "With spin–orbit coupling a gap in r²SCAN+rVV10 is usually too narrow, so it needn't be nearer the real one than the gap without."], "structure": {"cell": {"a": 4.095, "b": 16.976, "c": 12.446}, "sites": [["Li", "4a", 0, 0.0484, 0], ["Sr", "4a", 0, 0.3816, 0.1387], ["Sr", "4a", 0, 0.4044, 0.7714], ["Pa", "4a", 0, 0.289, 0.4322], ["S", "4a", 0, -0.0006, 0.1741], ["S", "4a", 0, 0.1365, 0.4484], ["S", "4a", 0, 0.1994, 0.071], ["S", "4a", 0, 0.2208, 0.7891], ["S", "4a", 0, 0.4356, 0.4001]], "relaxed_in": "r²SCAN+rVV10", "before_relaxation": {"source": "a calculated one from the Alexandria database", "space_group": "Cmc2_1", "cell": {"a": 4.123, "b": 17.128, "c": 12.834}, "sites": [["Li", "4a", 0, 0.0579, 0], ["Sr", "4a", 0, 0.3821, 0.1344], ["Sr", "4a", 0, 0.4123, 0.778], ["Pa", "4a", 0, 0.2836, 0.4233], ["S", "4a", 0, 0.0008, 0.1684], ["S", "4a", 0, 0.1324, 0.4465], ["S", "4a", 0, 0.205, 0.0559], ["S", "4a", 0, 0.2275, 0.7844], ["S", "4a", 0, 0.4301, 0.3952]]}}, "values": {"formation_energy_eV_per_atom": -2.046, "energy_above_hull_meV_per_atom": 21, "cohesive_energy_eV_per_atom": 5.13, "band_gap_eV": 1.54, "gap_is_direct": false, "least_direct_gap_eV": 1.62, "density_g_per_cm3": 4.4, "volume_Å3_per_atom": 24.04, "magnetic_order": "none", "formation_energy_with_spin_orbit_eV_per_atom": -2.053, "band_gap_with_spin_orbit_eV": 1.34, "least_direct_gap_with_spin_orbit_eV": 1.42, "dimensions_of_bonding": 3, "is_polar": true, "nearest_neighbours_Å": {"Li–S": 2.32, "Pa–S": 2.52, "Sr–S": 2.89}, "neighbours": {"Li": "5 S (3 at 2.32 to 2.41, 1 at 2.71 and 1 at 3.20 Å) [distorted LiS₅ trigonal bipyramid]", "Sr1": "8 S at 2.90 to 3.38 Å", "Sr2": "8 S (6 at 2.89 to 3.15 and 2 at 3.68 Å)", "Pa": "6 S at 2.52 to 2.72 Å [PaS₆ octahedron, angles 81 to 99°]", "S1": "1 Li at 2.32 Å and 4 Sr (2 at 2.89 and 2 at 2.90 Å)", "S2": "1 Pa at 2.60 Å, 4 Sr (2 at 3.09 and 2 at 3.15 Å) and 1 Li at 3.20 Å", "S3": "2 Pa at 2.69 Å, 1 Li at 2.71 Å and 3 Sr (1 at 3.21 and 2 at 3.68 Å)", "S4": "2 Pa at 2.72 Å (98° apart) and 3 Sr (1 at 3.12 and 2 at 3.27 Å)", "S5": "2 Li at 2.41 Å, 1 Pa at 2.52 Å and 2 Sr at 3.15 and 3.38 Å"}, "shortest_distances_of_other_pairs_Å": {"Li–Pa": 3.54, "Li–Sr": 3.9, "Sr–Pa": 3.98, "Sr–Sr": 3.99}, "lowest_mixture_of_other_formulas": [{"formula": "SrS", "space_group": "Fm-3m", "share_of_atoms": 0.444, "formation_energy_eV_per_atom": -2.489, "structure_is_from": "the Materials Project"}, {"formula": "Li3PaS4", "space_group": "P2/c", "share_of_atoms": 0.296, "formation_energy_eV_per_atom": -1.688, "structure_is_from": "Alexandria"}, {"formula": "Pa2S5", "space_group": "C2/c", "share_of_atoms": 0.259, "formation_energy_eV_per_atom": -1.776, "structure_is_from": "Alexandria"}], "energy_above_that_mixture_meV_per_atom": 21}, "notes_on_the_results": {"notes": ["DFT reaches this structure both by itself and after a learned potential has taken the relaxation's first steps. No distortion of lower symmetry was looked for, except any that an order of spins or orbitals brings, so the crystal may be unstable against one.", "Through its 5 S, Li shares edges with 6 Sr and 2 Pa, and corners with 2 Li (Li–S–Li 116°), 3 Sr and 1 Pa. Through its 8 S, Sr1 shares faces with 3 Sr and 1 Pa, edges with 2 Li, 3 Sr and 2 Pa, and corners with 3 Li, 4 Sr and 2 Pa. Through its 8 S, Sr2 shares faces with 3 Sr, edges with 4 Li, 3 Sr and 3 Pa, and corners with 4 Sr and 3 Pa. Through its 6 S, Pa shares a face with 1 Sr, edges with 2 Li, 5 Sr and 2 Pa, and corners with 1 Li and 5 Sr.", "The formation energy is relative to bcc Li, fcc Sr (ferromagnetic in r²SCAN+rVV10, unlike the real metal; the moments lower that metal by about 8 meV per Sr atom), tetragonal Pa and orthorhombic S₈.", "No moments survive from a start with parallel spins.", "The band gap is indirect, from the zone-boundary point k = (0, 1, 0) to the zone-boundary point k = (0.5, 0.5, 0.5). The least direct gap lies at a point near k = (0.37, 0, 0). Here k is in the reciprocal axes of the conventional cell."]}, "run_times": {"relaxation_and_ground_state": ["The learned potential PET-MAD, first guess at the structure, which DFT may not use (18 atoms): 18 s on 4 vCPUs (AMD EPYC).", "r²SCAN+rVV10 single point, 3 runs (18 atoms): from 12 s (20 k-points) to 25 s (24 k-points, spin-polarised) on 4 vCPUs (AMD EPYC), summing to 61 s.", "r²SCAN+rVV10 single point (18 atoms, 120 k-points): 11 s on 16 vCPUs (Intel Xeon).", "r²SCAN+rVV10 relaxation, 2 runs (18 atoms): 15 s (20 k-points, 6 steps) and 18 s (24 k-points, 8 steps) on 16 vCPUs (Intel Xeon).", "r²SCAN+rVV10 single point with band energies, 3 runs (18 atoms, 24 k-points): from 15 s (bands at 49 k-points) to 19 s (bands at 17 k-points) on 16 vCPUs (Intel Xeon), summing to 52 s.", "r²SCAN+rVV10+SOC single point with band energies, 2 runs (18 atoms, 20 k-points): 29 s (bands at 11 k-points) and 33 s (with a search for the band edges over many further k-points) on 16 vCPUs (Intel Xeon).", "Together these used 47 vCPU-minutes."]}}